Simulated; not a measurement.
{"formula": "ScPtSb", "space_group": "F-43m", "property": "Mössbauer parameters", "of": {"nucleus": "121Sb"}, "method": {"name": "r²SCAN", "program": "dft", "known_error": "In our tests its isomer shifts missed 16 measured ones by 0.5 mm/s on average, and its quadrupole couplings missed 83 measured ones of various elements, three of them Sb's, by 10% in the median."}, "notes": ["The parameters are for atoms at rest.", "The isomer shift is against InSb, from the density at the nucleus by a straight line that is fitted to measured shifts. In our tests that line put InSb itself at +0.47 mm/s, and not at zero. How well it ranks similar crystals hasn't been tested.", "The values leave out spin–orbit coupling.", "The remaining notes are on the crystal's structure and ground state.", "With spin–orbit coupling a gap in r²SCAN is usually too narrow, so it needn't be nearer the real one than the gap without."], "caution": "The crystal's structure or ground state is in some doubt; see the notes after the results.", "values": {"sites": {"Sb": {"isomer_shift_mm_per_s": 2.01, "quadrupole_coupling_mm_per_s": 0}}}, "structure": {"cell": {"a": 6.352}, "sites": [["Sc", "4a", 0, 0, 0], ["Pt", "4c", 0.25, 0.25, 0.25], ["Sb", "4b", 0.5, 0.5, 0.5]], "relaxed_in": "r²SCAN", "starting_structure": "a calculated one from the Materials Project"}, "ground_state": {"method": "r²SCAN", "program": "dft", "energy_above_hull_meV_per_atom": 0, "magnetic_order": "none"}, "notes_on_the_results": {"notes": ["By Löwdin's projections, Sb's valence shell holds 1.60 s and 3.81 p electrons. These counts move charge from anions to cations, so they compare only between sites with like neighbours, and to about 0.03 electron. In a few test crystals an s electron was worth about −19 mm/s of shift, and a p electron +1.", "The remaining notes are on the crystal's structure and ground state.", "Without spin–orbit coupling, a narrow gap in r²SCAN of a compound of Sb, Te, Hg or Tl can be too wide as well as too narrow."]}, "run_times": {"this_property": ["r²SCAN single point with electric field gradients (3 atoms, 9×9×9 k-mesh): 6 s on 4 vCPUs (Intel Xeon).", "r²SCAN single point (3 atoms, 9×9×9 k-mesh): 6 s on 4 vCPUs (Intel Xeon).", "Together these used 48 vCPU-seconds."]}}